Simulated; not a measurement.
{"formula": "MgSiN2", "space_group": "Pna2_1", "property": "thermal expansion", "method": {"name": "the quasi-harmonic approximation to first order (Grüneisen's relation), by finite displacements in r²SCAN", "program": "The DFT code for the forces and stresses, with our own scripts for the phonons and their sums", "known_error": "In our test of r²SCAN on 31 insulators without moments, mostly simple and all bonded in three dimensions, the mean coefficient near 300 K was typically 9% from the measured one, and nine in ten were within 20%, while the seven whose axes were compared, all uniaxial, were typically 1 × 10⁻⁶/K off along an axis and 4 at worst, which a crystal that expands more may exceed."}, "notes": ["The phonons are frozen waves at 4 special wavevectors, in supercells of up to 32 atoms, with the crystal pulled and pushed by up to 0.8%.", "The modes and the stiffness are kept as at 0 K, so above 300 K a real crystal's coefficient usually rises further than these do.", "The full quasi-harmonic approximation, which lets the crystal soften as it swells and here, as a simplification, takes each frequency as a straight line in the strain, tends to overshoot in insulators.", "The listed modes are at the volume of 0 K, and their Grüneisen parameters are for pressure from all sides. A single mode's is less sure than a group's, above all at a low frequency.", "Left out are defects, melting and other changes of phase, and any anharmonicity beyond the modes' shift with strain.", "A mean coefficient is over the directions, and at one temperature unless a range is named. The bulk moduli are Reuss's bound. Those at 0 and 300 K are the static lattice's at those temperatures' volumes, so they have only the softening that comes from swelling. The modes are grouped by frequency, and their Grüneisen parameters are weighted by heat capacity. Those, the thermal pressures and any compliances are at the volume of 0 K with zero-point motion, and the mean coefficient is the thermal pressure over three times the modulus there.", "Wavevectors q are in the reciprocal axes of the conventional cell.", "The remaining notes are on the crystal's structure and ground state.", "The gap in r²SCAN is typically 20 to 30% too narrow, by our tests."], "caution": "The crystal's structure or ground state is in some doubt; see the notes after the results.", "values": {"mean_linear_expansion_at_300_K_1e-6_per_K": 4.0, "expansion_by_axis_at_300_K_1e-6_per_K": {"a": 2.7, "b": 6.3, "c": 2.9}, "thermal_pressure_by_axis_at_300_K_MPa_per_K": {"a": 2.0, "b": 2.7, "c": 1.9}, "compliances_at_0_K_per_TPa": {"S11": 3.9, "S22": 4.37, "S33": 3.42, "S12": -1.7, "S13": -0.27, "S23": -1.1}, "mean_linear_expansion_by_temperature_1e-6_per_K": {"100 K": 0.5, "200 K": 2.4, "300 K": 4.0, "400 K": 4.9, "500 K": 5.5, "700 K": 6.2, "1000 K": 6.6, "1300 K": 6.7}, "mean_linear_expansion_from_300_to_1000_K_1e-6_per_K": 5.8, "fully_quasi_harmonic_expansion_at_300_K_1e-6_per_K": 4.0, "mean_gruneisen_parameter_at_300_K": 0.91, "mean_frequency_by_third_of_the_modes_cm-1": {"lowest": 269, "middle": 499, "highest": 813}, "gruneisen_parameter_by_third_of_the_modes": {"lowest": 0.6, "middle": 1.2, "highest": 1.1}, "part_of_mean_expansion_by_third_of_the_modes_1e-6_per_K": {"lowest": 1.3, "middle": 1.7, "highest": 0.9}, "thermal_pressure_at_300_K_MPa_per_K": 2.1, "zero_point_swelling_percent_of_volume": 0.85, "volume_at_300_K_Å3_per_atom": 10.71, "density_at_300_K_g_per_cm3": 3.12, "static_bulk_modulus_GPa": 186, "bulk_modulus_at_0_K_GPa": 181, "bulk_modulus_at_300_K_GPa": 180, "heat_capacity_at_constant_pressure_at_300_K_J_per_K_mol_atoms": 15.3, "specific_heat_at_300_K_J_per_g_K": 0.76, "calculated_wavevectors": [{"at": "q = (0, 1/2, 0)", "percent_of_zone": 25.0, "modes_as_cm-1_and_gruneisen_parameter": [[161, 0.4], [161, 0.4], [167, 0.3], [167, 0.3], [239, 0.93], [239, 0.93], [271, 0.61], [271, 0.61], [282, 1.24], [282, 1.24], [323, 1.19], [323, 1.19], [332, 0.97], [332, 0.97], [355, 1.49], [355, 1.49], [396, 1.1], [396, 1.1], [422, 1.22], [422, 1.22], [464, 1.31], [464, 1.31], [478, 0.72], [478, 0.72], [507, 1.24], [507, 1.24], [549, 1.22], [549, 1.22], [588, 0.75], [588, 0.75], [621, 0.9], [621, 0.9], [631, 1.28], [631, 1.28], [694, 1.07], [694, 1.07], [719, 1.3], [719, 1.3], [792, 1.15], [792, 1.15], [834, 1.25], [834, 1.25], [896, 1.11], [896, 1.11], [908, 0.97], [908, 0.97], [992, 0.96], [992, 0.96]]}, {"at": "q = (1/2, 1/2, 0)", "percent_of_zone": 25.0, "modes_as_cm-1_and_gruneisen_parameter": [[176, -0.13], [176, -0.13], [204, 0.21], [204, 0.21], [224, 1.06], [224, 1.06], [237, 0.41], [237, 0.41], [310, 0.9], [310, 0.9], [314, 1.01], [314, 1.01], [361, 1.45], [361, 1.45], [365, 1.21], [365, 1.21], [395, 1.05], [395, 1.05], [425, 0.67], [425, 0.67], [435, 1.65], [435, 1.65], [462, 1.26], [462, 1.26], [512, 1.13], [512, 1.13], [560, 1.06], [560, 1.06], [561, 0.99], [561, 0.99], [599, 0.95], [599, 0.95], [641, 1.39], [641, 1.39], [709, 1.19], [709, 1.19], [719, 1.14], [719, 1.14], [788, 1.0], [788, 1.0], [846, 1.23], [846, 1.23], [891, 1.11], [891, 1.11], [941, 1.03], [941, 1.03], [962, 0.92], [962, 0.92]]}, {"at": "q = (0, 1/2, 1/2)", "percent_of_zone": 25.0, "modes_as_cm-1_and_gruneisen_parameter": [[168, -0.6], [168, -0.6], [195, -0.04], [195, -0.04], [229, 0.31], [229, 0.31], [248, 0.53], [248, 0.53], [268, 1.15], [268, 1.15], [304, 0.44], [304, 0.44], [355, 1.26], [355, 1.26], [371, 1.31], [371, 1.31], [391, 1.14], [391, 1.14], [415, 1.04], [415, 1.04], [455, 1.47], [455, 1.47], [497, 1.27], [497, 1.27], [509, 1.14], [509, 1.14], [538, 1.17], [538, 1.17], [581, 1.14], [581, 1.14], [613, 0.73], [613, 0.73], [636, 1.41], [636, 1.41], [717, 1.29], [717, 1.29], [731, 1.03], [731, 1.03], [802, 1.06], [802, 1.06], [834, 1.25], [834, 1.25], [864, 1.15], [864, 1.15], [939, 0.94], [939, 0.94], [981, 0.93], [981, 0.93]]}, {"at": "q = (1/2, 1/2, 1/2)", "percent_of_zone": 25.0, "modes_as_cm-1_and_gruneisen_parameter": [[194, 0.06], [194, 0.06], [202, -0.01], [202, -0.01], [238, 0.21], [238, 0.21], [263, 0.48], [263, 0.48], [298, 0.89], [298, 0.89], [299, 0.67], [299, 0.67], [325, 0.45], [325, 0.45], [329, 0.77], [329, 0.77], [414, 1.73], [414, 1.73], [432, 1.62], [432, 1.62], [455, 1.07], [455, 1.07], [461, 1.24], [461, 1.24], [522, 1.17], [522, 1.17], [536, 1.2], [536, 1.2], [568, 1.13], [568, 1.13], [593, 1.16], [593, 1.16], [668, 1.3], [668, 1.3], [681, 1.22], [681, 1.22], [782, 1.03], [782, 1.03], [805, 0.98], [805, 0.98], [843, 1.19], [843, 1.19], [856, 1.18], [856, 1.18], [953, 0.95], [953, 0.95], [967, 0.94], [967, 0.94]]}]}, "measured": ["The measured bulk modulus is 184 GPa, on a polycrystal (quoted by Råsander and Moram, arXiv:1804.06924, 2018).", "The measured heat capacity is 15.43 J/(K·mol of atoms), at 300 K, by adiabatic calorimetry (Bruls et al., Journal of Physical Chemistry B, 1998).", "The measured linear thermal expansion is 3.82 × 10⁻⁶/K, at 300 K, by dilatometry (quoted by Råsander and Moram, arXiv:1710.07090, 2017).", "Measured: bulk modulus 184 GPa (powder).", "Measured: density 3140 kg/m³ (ceramic, 300 K).", "Measured: density 3.12 g/cm³ (X-ray density, X-ray powder diffraction).", "Measured: density 3.14 g/cm³ (ceramic, 300 K).", "Measured: heat capacity 61.72 J/(mol K) (polycrystal, 300 K, adiabatic calorimetry).", "Measured: linear thermal expansion coefficient 3.82 10⁻⁶/K (polycrystal, 300 K).", "Measured: linear thermal expansion coefficient 4 10⁻⁶/K (along c, 300 K, neutron powder diffraction)."], "structure": {"cell": {"a": 5.272, "b": 6.453, "c": 4.985}, "sites": [["Mg", "4a", 0.0846, 0.1228, 0], ["Si", "4a", 0.0701, 0.6254, 0.0124], ["N", "4a", 0.0484, 0.5953, 0.3594], ["N", "4a", 0.1094, 0.1557, 0.4229]], "relaxed_in": "r²SCAN", "starting_structure": "a calculated one from the Materials Project"}, "ground_state": {"method": "r²SCAN", "program": "dft", "energy_above_hull_meV_per_atom": 0, "magnetic_order": "none"}, "notes_on_the_results": {"notes": ["As a check, a set that samples the zone more coarsely (2 special wavevectors, in supercells of up to 32 atoms) gives a mean coefficient of 3.7 × 10⁻⁶/K and a mean Grüneisen parameter of 0.85. Along an axis the two sets' coefficients differ by up to 1.2 × 10⁻⁶/K. Both sets were chosen by the learned potentials PET-OMAD and PET-MAD, which give 4.1 and 4.4 × 10⁻⁶/K for the mean coefficient, on structures that the potentials relaxed and DFT didn't.", "In the coarser set of wavevectors, the Grüneisen parameters of the groups of modes differ by up to 0.18, and their mean frequencies by up to 2%.", "Modes with a negative Grüneisen parameter cancel 1% of what the rest adds to the mean coefficient. In the coarser set that share is 2%.", "In DFT the crystal has no imaginary mode at the wavevectors that were calculated for these numbers, near the volume that zero-point motion gives it. It is stable throughout the zone in the learned potentials PET-OMAD, PET-MAD and PET-OMat, on structures that the potentials relaxed and DFT didn't.", "A separate calculation of its harmonic spectrum, by frozen waves, found no imaginary mode at its own wavevectors.", "The remaining notes are on the crystal's structure and ground state.", "Learned potentials relaxed some other structures of this formula and put them higher, and DFT didn't calculate them, so one may still be lower."]}, "run_times": {"this_property": ["The learned potential PET-OMAD, relaxation, and quasi-harmonic phonons in supercells (16-atom unit cell): 4.4 min on 4 vCPUs (AMD EPYC).", "The learned potential PET-MAD, relaxation, and quasi-harmonic phonons in supercells (16-atom unit cell): 5.2 min on 4 vCPUs (AMD EPYC).", "The learned potential PET-OMat, relaxation, and quasi-harmonic phonons in supercells (16-atom unit cell): 4.0 min on 4 vCPUs (AMD EPYC).", "r²SCAN single point, 38 runs (16 atoms, 144 k-points): 15 to 25 s each on 4 vCPUs (AMD EPYC), summing to 12 min.", "r²SCAN single point, 432 runs (32 atoms): from 8 s (32 k-points) to 22 s (36 k-points) on 16 vCPUs (AMD EPYC), summing to 1.7 h.", "Together these used 28 vCPU-hours."]}}